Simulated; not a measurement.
{"material": "amorphous SiO₂/largely crystalline HfO₂ with an oxide layer of 75% Eu and 25% U", "family": "dipole layers between amorphous silica and largely crystalline hafnia", "design": {"dopant": "Eu", "codopant": "U", "share": 25}, "added_cations_1e14_per_cm2": {"Eu": 5.44, "U": 1.81}, "method": "Learned potentials made this structure. NEP89 quenched the two films, and PET-MAD relaxed them, and then, with every mass set to 25 u, melted the middle of the stack at 5000 K, held it at 3200 K for 4.5 ps, cooled it to 1400 K in 9 ps and then to 100 K, and relaxed it. r²SCAN in VASP at 420 eV (PAW, Γ point, dipole correction) then relaxed it for up to 12 steps, towards 0.12 eV/Å. Atoms tagged 0 stayed where the potentials put them, and those tagged 2 moved as one body. A threshold shift is the vacuum step of a blank, which is the same stack with a layer of HfO₂, less this stack's. The learned potential is poor for open 4f shells, so it melted Y in place of Eu, and only the DFT relaxation tells the two apart. There Eu is trivalent, with its 4f electrons held in the core, so their levels are left out of the gap. Our DFT code has no PAW file of Eu, Gd or Yb with 4f in the core, so VASP calculated these cells. The undoped ones are our DFT code's.", "check_against_measurements": "This method missed its check: for six elements, differences between mean shifts were 0.32 V off, where 0.25 was allowed and predicting no change gives 0.44. That supports a large change's direction, and not its size. The other quantities are unchecked. No measured shift was compared for Eu. No measured shift was compared for U.", "limits": "There is no silicon channel, gate metal or fixed charge, and the layer was put at the interface by hand. The potentials have no explicit long-range electrostatics. PET-MAD's energies favour large dipoles more than r²SCAN's do, so it probably exaggerates differences between layers. The slab's free faces can set its gap. The melt's height is fixed by an assumed volume for each oxide, which the added thickness mostly repeats.", "note": "This is one small glass. Its step scatters from glass to glass by 0.6 to 1.2 V, depending on the layer, so only the mean of many is a prediction. A state's shares are of its weight inside VASP's PAW spheres, and another division would give other shares.", "zero_of_the_shifts": "The blank only adds HfO₂ to HfO₂, which should shift nothing, yet its vacuum step lies 0.26 ± 0.05 V from that of the stack with no layer, for an unknown cause. So the zero of these shifts is unsure by about that much, and those from the blank were mostly more negative than the measured ones.", "threshold_shift_of_all_cells_V": {"mean": -0.337, "standard_error": 0.071, "cells": 123, "mean_from_the_stack_with_no_layer": -0.099}, "r2SCAN": {"vacuum_step_hafnia_less_silica_eV": -0.565, "slab_gap_eV": 1.638, "highest_filled_state_shares": {"Si": 0.0, "O": 0.86, "Hf": 0.09, "Eu": 0.05, "U": 0.0}, "lowest_empty_state_shares": {"Si": 0.0, "O": 0.01, "Hf": 0.0, "Eu": 0.0, "U": 0.99}, "threshold_shift_V": -1.04, "largest_force_left_eV_per_angstrom": 0.318, "dopants": {"Eu": {"effective_coordination_number": 5.71, "oxygen_bond_angstrom": 2.323, "share_of_its_oxygens_on_Si": 0.5, "share_of_its_oxygens_on_Hf": 0.53}, "U": {"effective_coordination_number": 5.28, "oxygen_bond_angstrom": 2.057, "share_of_its_oxygens_on_Si": 0.5, "share_of_its_oxygens_on_Hf": 0.33}}, "Si_O_Si_bridges": 40, "oxygens_on_one_Si": 16, "O_O_bonds": 0}, "structure_from_the_learned_potentials": {"cell_angstrom": [10.5, 10.5, 30.0], "elements": "Si Si O O Si O O Si O Si Si Si O O O O Si Si O O O O Si O O O O O Si O Si O O O O O Si O Si O Si O O O O O O O O O Si O Si Si Si Si O Si O O O O O Si Si O O O O O O Si O Hf O Hf O O O O O O O O O Hf O Hf Hf O O O O O O Hf Hf O Hf Hf O O O O O O Hf Hf O Hf Hf Hf O O Hf O Hf O O Hf O Hf O O Hf Hf O Hf O O O O O O Hf O O O O Hf O Hf O O O O O Eu Eu O O O Eu U Eu O U Eu O O O O Eu O O O O", "tags": "01100001000110100010110101011010010101101011100000010111000111101101010122212111112121121221121211112112222111212221222222221211222111221122111111111111111111111111111", "positions_angstrom": [[4.136, 7.156, 6.574], [8.748, 1.174, 15.55], [7.718, 3.029, 11.533], [8.192, 3.64, 8.893], [0.783, 10.255, 6.226], [3.46, 0.611, 9.258], [5.888, 6.121, 8.793], [4.414, 6.416, 11.916], [10.328, 5.417, 8.171], [1.398, 2.364, 6.72], [1.23, 7.497, 6.145], [7.04, 7.48, 13.037], [0.293, 9.087, 12.456], [1.045, 3.868, 6.296], [2.746, 2.86, 10.361], [9.166, 0.664, 9.091], [3.33, 0.616, 7.651], [4.938, 7.411, 9.19], [5.999, 6.457, 12.297], [4.761, 0.127, 7.112], [3.815, 3.985, 14.898], [6.154, 8.717, 13.595], [5.347, 4.935, 7.771], [2.737, 1.112, 12.148], [4.253, 4.158, 8.68], [8.994, 2.708, 15.11], [7.31, 9.97, 7.327], [1.193, 6.019, 10.074], [9.838, 8.044, 11.644], [4.71, 5.647, 6.455], [8.734, 3.58, 10.413], [0.608, 2.029, 8.101], [0.932, 1.259, 5.591], [1.107, 0.627, 10.235], [3.703, 7.352, 8.133], [3.981, 4.902, 11.345], [5.804, 9.42, 7.396], [5.315, 2.826, 10.782], [8.635, 6.701, 15.554], [8.168, 1.87, 6.946], [10.486, 1.475, 9.478], [9.794, 10.191, 6.823], [10.112, 0.308, 15.476], [7.702, 0.318, 14.652], [3.744, 10.484, 14.484], [0.265, 6.257, 5.702], [1.03, 7.616, 7.775], [5.348, 8.243, 6.328], [2.071, 10.156, 7.245], [5.714, 8.797, 8.899], [7.937, 3.423, 7.319], [10.039, 2.635, 10.471], [8.584, 0.428, 7.57], [2.595, 1.216, 10.534], [4.109, 3.732, 10.217], [0.314, 5.367, 11.287], [6.418, 3.913, 7.142], [10.377, 4.962, 6.609], [2.784, 7.264, 5.718], [4.312, 7.418, 10.649], [10.498, 6.643, 12.276], [9.29, 5.035, 10.805], [1.035, 4.253, 12.107], [0.256, 6.779, 8.94], [6.262, 2.638, 12.105], [8.256, 8.021, 12.056], [2.973, 2.084, 7.021], [9.924, 7.816, 9.963], [0.846, 8.879, 5.375], [3.33, 6.72, 13.021], [8.918, 4.305, 6.364], [5.397, 3.542, 14.895], [3.733, 0.238, 24.561], [10.353, 7.235, 23.097], [6.219, 1.986, 22.797], [8.644, 5.46, 20.269], [6.217, 5.485, 22.804], [9.0, 5.185, 16.055], [7.011, 9.143, 18.988], [5.646, 2.034, 15.37], [8.094, 7.663, 16.741], [1.985, 4.405, 17.269], [0.968, 8.984, 22.805], [4.575, 5.572, 18.492], [0.966, 5.486, 22.81], [1.013, 3.919, 19.18], [10.155, 5.544, 18.907], [2.44, 1.986, 24.189], [3.887, 9.103, 20.44], [8.982, 3.734, 24.566], [8.942, 1.991, 22.602], [2.007, 5.724, 19.987], [10.16, 0.079, 21.014], [3.695, 1.993, 22.605], [10.284, 3.869, 20.96], [10.353, 3.735, 23.094], [1.073, 0.006, 19.445], [1.731, 8.963, 15.177], [6.605, 0.396, 18.162], [9.183, 2.004, 20.517], [6.218, 8.984, 22.802], [9.99, 8.97, 18.92], [8.122, 3.423, 19.656], [3.694, 8.983, 22.608], [3.731, 3.735, 24.564], [8.94, 5.484, 22.609], [2.439, 5.484, 24.194], [0.8, 7.203, 19.408], [5.665, 9.991, 16.556], [8.552, 9.03, 20.405], [2.439, 8.984, 24.192], [2.97, 8.722, 16.888], [8.982, 0.238, 24.556], [8.98, 7.235, 24.567], [7.688, 8.984, 24.19], [7.458, 5.491, 18.582], [10.356, 0.236, 23.089], [6.54, 3.734, 24.615], [3.69, 5.484, 22.607], [7.69, 1.986, 24.186], [3.73, 7.234, 24.562], [5.106, 0.236, 23.091], [6.543, 0.237, 24.615], [1.29, 3.734, 24.621], [3.92, 5.321, 20.391], [7.688, 5.484, 24.192], [5.113, 0.153, 20.995], [4.266, 1.986, 20.347], [1.293, 0.236, 24.615], [1.29, 7.237, 24.625], [6.54, 7.236, 24.618], [5.09, 3.78, 21.004], [4.676, 7.21, 20.868], [1.637, 10.167, 17.568], [5.102, 3.735, 23.09], [8.942, 8.981, 22.607], [5.389, 1.826, 18.727], [1.932, 8.688, 20.193], [0.968, 1.987, 22.802], [5.103, 7.233, 23.091], [0.388, 1.923, 19.357], [3.799, 5.161, 16.693], [10.03, 7.248, 20.973], [2.862, 3.385, 19.802], [5.999, 1.164, 12.667], [3.711, 6.981, 16.092], [1.462, 7.56, 17.516], [6.343, 7.253, 18.353], [10.287, 8.929, 16.631], [7.919, 0.603, 19.906], [2.848, 0.537, 20.077], [10.167, 3.239, 17.425], [1.446, 7.219, 13.914], [5.68, 0.068, 14.513], [7.779, 3.793, 17.398], [5.861, 3.679, 13.327], [0.331, 3.838, 15.739], [2.627, 3.38, 13.047], [8.059, 1.293, 17.068], [10.047, 7.368, 15.103], [1.388, 2.343, 14.524], [4.226, 8.695, 18.501], [1.423, 0.189, 13.876], [7.658, 6.615, 14.262], [5.88, 4.496, 16.146], [1.246, 5.05, 14.594], [7.592, 7.215, 20.407]]}, "structure_after_r2SCAN": {"cell_angstrom": [10.5, 10.5, 30.0], "elements": "Si Si O O Si O O Si O Si Si Si O O O O Si Si O O O O Si O O O O O Si O Si O O O O O Si O Si O Si O O O O O O O O O Si O Si Si Si Si O Si O O O O O Si Si O O O O O O Si O Hf O Hf O O O O O O O O O Hf O Hf Hf O O O O O O Hf Hf O Hf Hf O O O O O O Hf Hf O Hf Hf Hf O O Hf O Hf O O Hf O Hf O O Hf Hf O Hf O O O O O O Hf O O O O Hf O Hf O O O O O Eu Eu O O O Eu U Eu O U Eu O O O O Eu O O O O", "tags": "01100001000110100010110101011010010101101011100000010111000111101101010122212111112121121221121211112112222111212221222222221211222111221122111111111111111111111111111", "positions_angstrom": [[4.136, 7.156, 6.574], [9.149, 1.009, 15.429], [7.725, 2.957, 11.489], [8.192, 3.64, 8.893], [0.783, 10.255, 6.226], [3.46, 0.611, 9.258], [5.888, 6.121, 8.793], [4.68, 6.243, 11.856], [10.328, 5.417, 8.171], [1.398, 2.364, 6.72], [1.23, 7.497, 6.145], [7.239, 7.424, 13.001], [0.438, 9.12, 12.31], [1.045, 3.868, 6.296], [2.788, 2.846, 10.394], [9.166, 0.664, 9.091], [3.33, 0.616, 7.651], [4.938, 7.411, 9.19], [6.253, 6.399, 12.192], [4.761, 0.127, 7.112], [4.069, 3.712, 15.019], [6.306, 8.582, 13.633], [5.347, 4.935, 7.771], [3.008, 1.002, 12.11], [4.253, 4.158, 8.68], [9.363, 2.55, 15.018], [7.31, 9.97, 7.327], [1.2, 6.014, 10.06], [9.914, 8.099, 11.579], [4.71, 5.647, 6.455], [8.744, 3.56, 10.405], [0.608, 2.029, 8.101], [0.932, 1.259, 5.591], [1.134, 0.664, 10.293], [3.703, 7.352, 8.133], [4.326, 4.775, 11.203], [5.804, 9.42, 7.396], [5.353, 2.539, 10.669], [8.935, 6.526, 15.43], [8.168, 1.87, 6.946], [10.505, 1.463, 9.484], [9.794, 10.191, 6.823], [10.51, 0.161, 15.318], [8.141, 0.206, 14.423], [4.184, 10.168, 15.017], [0.265, 6.257, 5.702], [1.03, 7.616, 7.775], [5.348, 8.243, 6.328], [2.071, 10.156, 7.245], [5.714, 8.797, 8.899], [7.937, 3.423, 7.319], [10.066, 2.645, 10.456], [8.584, 0.428, 7.57], [2.654, 1.194, 10.557], [4.22, 3.572, 10.153], [0.316, 5.36, 11.275], [6.418, 3.913, 7.142], [10.377, 4.962, 6.609], [2.784, 7.264, 5.718], [4.381, 7.352, 10.694], [10.504, 6.675, 12.203], [9.289, 5.012, 10.818], [1.099, 4.327, 12.142], [0.256, 6.779, 8.94], [6.294, 2.439, 12.016], [8.349, 8.122, 12.02], [2.973, 2.084, 7.021], [9.935, 7.838, 9.91], [0.846, 8.879, 5.375], [3.631, 6.189, 13.052], [8.918, 4.305, 6.364], [5.659, 3.422, 14.844], [4.442, 0.083, 24.298], [11.061, 7.081, 22.834], [6.928, 1.832, 22.534], [9.263, 5.234, 20.061], [6.925, 5.33, 22.541], [9.25, 4.99, 15.887], [7.428, 8.955, 19.125], [6.222, 2.005, 15.345], [8.469, 7.502, 16.636], [2.35, 4.284, 17.119], [1.676, 8.829, 22.542], [5.019, 5.451, 18.261], [1.674, 5.332, 22.547], [1.638, 3.785, 19.012], [10.75, 5.41, 18.712], [3.148, 1.832, 23.926], [4.548, 8.97, 20.142], [9.69, 3.58, 24.302], [9.651, 1.836, 22.338], [2.597, 5.566, 19.809], [10.867, -0.05, 20.785], [4.404, 1.838, 22.342], [10.928, 3.697, 20.725], [11.061, 3.581, 22.831], [1.735, -0.156, 19.226], [2.039, 8.8, 14.92], [7.213, 0.2, 18.253], [9.889, 1.839, 20.282], [6.926, 8.83, 22.539], [10.583, 8.78, 18.758], [8.674, 3.221, 19.598], [4.402, 8.829, 22.345], [4.439, 3.581, 24.3], [9.648, 5.33, 22.346], [3.147, 5.33, 23.931], [1.434, 7.058, 19.171], [6.471, 9.864, 16.464], [9.206, 8.783, 20.264], [3.147, 8.83, 23.929], [3.492, 8.732, 16.529], [9.69, 0.084, 24.292], [9.688, 7.081, 24.304], [8.396, 8.829, 23.927], [7.964, 5.26, 18.468], [11.064, 0.081, 22.825], [7.249, 3.58, 24.352], [4.399, 5.33, 22.344], [8.398, 1.832, 23.922], [4.438, 7.08, 24.299], [5.814, 0.082, 22.828], [7.251, 0.083, 24.352], [1.999, 3.579, 24.358], [4.502, 5.166, 20.189], [8.396, 5.33, 23.929], [5.791, 0.05, 20.696], [4.899, 1.869, 20.124], [2.001, 0.082, 24.352], [1.998, 7.083, 24.362], [7.248, 7.082, 24.354], [5.728, 3.647, 20.755], [5.333, 7.058, 20.544], [2.128, 10.051, 17.317], [5.81, 3.581, 22.827], [9.65, 8.827, 22.344], [6.116, 1.831, 18.515], [2.597, 8.535, 19.937], [1.676, 1.833, 22.539], [5.811, 7.079, 22.828], [1.086, 1.78, 19.118], [4.135, 5.171, 16.523], [10.719, 7.134, 20.765], [3.498, 3.253, 19.588], [6.15, 0.98, 12.663], [4.214, 6.956, 15.837], [2.011, 7.438, 17.271], [6.814, 7.077, 18.258], [10.713, 8.751, 16.495], [8.668, 0.4, 19.669], [3.522, 0.396, 19.796], [10.466, 3.099, 17.356], [1.67, 7.073, 13.684], [6.128, -0.039, 14.578], [7.937, 3.469, 17.334], [5.786, 3.497, 13.193], [0.619, 3.741, 15.695], [2.912, 3.626, 13.05], [8.573, 1.0, 16.964], [10.361, 7.149, 14.974], [1.627, 2.356, 14.455], [4.738, 8.688, 18.172], [1.652, 0.128, 13.754], [7.932, 6.534, 14.152], [6.179, 4.521, 15.933], [1.647, 4.98, 14.606], [8.287, 6.981, 20.238]]}, "run_times": ["melt and quench of 2 cells with the learned potential PET-MAD, 64 runs (167 atoms): 3,577 to 6,317 s each on 4 vCPUs (AMD EPYC, Intel Xeon).", "r²SCAN relaxation in VASP, 128 runs (167 atoms): 1,064 to 16,756 s each on 16 vCPUs (AMD EPYC, Intel Xeon).", "HSE06 single point in VASP, 4 runs (167 atoms): 1,799 to 2,546 s each on 16 vCPUs (AMD EPYC)."]}